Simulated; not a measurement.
{"formula": "CuAl2S4", "space_group": "Fd-3m", "property": "plasma frequency and Fermi velocity", "method": {"name": "r²SCAN", "program": "The DFT code and BoltzTraP2 26.3.1", "known_error": "In our tests on 28 metals, its plasma frequencies missed the measured ones by 13% in the median and were mostly too high, most of all in the magnets Fe and FeSn, at 1.7 and 2.6 times the measured."}, "notes": ["BoltzTraP2 interpolated the bands from 220 irreducible k-points. The sums over the Fermi surface are at 300 K, without spin–orbit coupling. The plasma frequency is Drude's, unscreened. All electrons are taken to have one mean free path λ, which isn't calculated. Correlations that make electrons heavier are left out.", "These are the figures of the magnetic order that is given, and can change much with that order."], "caution": "The crystal's structure or ground state is in some doubt; see the notes after the results.", "structure": {"origin_choice": 2, "cell": {"a": 9.901}, "sites": [["Cu", "8a", 0.125, 0.125, 0.125], ["Al", "16d", 0.5, 0.5, 0.5], ["S", "32e", 0.2573, 0.2573, 0.2573]], "relaxed_in": "r²SCAN", "starting_structure": "a calculated one from the Open Quantum Materials Database"}, "values": {"plasma_frequency_eV": 2.58, "rms_fermi_velocity_1e5_m_per_s": 2.92, "resistivity_times_mean_free_path_1e-16_ohm_m2": 22.8}, "ground_state": {"method": "r²SCAN", "program": "dft", "energy_above_hull_meV_per_atom": 47, "magnetic_order": "antiferromagnetic", "kind_of_order_is_decided_in_this_method": false}, "notes_on_the_results": {"notes": ["On their own k-mesh, these sums have 0.52 states per eV and atom at the Fermi level.", "The remaining notes are on the crystal's structure and ground state.", "The magnetic order is undecided, since the lowest states are too close to rank with confidence. Only some starts reach its moments, and DFT often gives such a metal moments that the real one lacks, so this one's may not be real."]}, "run_times": {"this_property": ["r²SCAN single point with band energies, 7 runs (14 atoms, 7×7×7 k-mesh, spin-polarised): from 11 s (bands at 20 k-points) to 61 s (bands at 320 k-points) on 16 vCPUs (AMD EPYC), summing to 4.0 min.", "BoltzTraP2, band interpolation and Boltzmann transport, 4 runs (14 atoms, 12 bands): from 5 s (20 irreducible k-points) to 5 s (220 irreducible k-points) on 4 vCPUs (AMD EPYC), summing to 20 s.", "Together these used 65 vCPU-minutes."]}}